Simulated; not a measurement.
{"formula": "Ti5VIr4", "space_group": "Pmma", "property": "magnetic ground state among collinear orders", "method": {"name": "r²SCAN", "program": "dft", "known_error": "On metals of V to Ni other than oxides and halides in our tests, it told rightly whether a magnet has a net moment or is an antiferromagnet in 82 of 96, made strong magnets' net moments 14% too large on average, and gave moments to 13 of 22 that have no magnetic order. Its competing phases and elements may have used any of our builds. Put on one zero, their energies agreed within 0.13 meV per atom in nine of ten, but about one magnetic run in fifty ended in another state."}, "notes": ["The moments are spins alone, and a site's is that within a sphere whose radius is about 0.4 of its atom's shortest bond.", "A label such as Ti3 counts that element's sites, in the structure's order.", "The values with spin–orbit coupling rest on a further run, with no atom moved and the spins started along c. All the others leave it out.", "Plain r²SCAN's moments in the antiferromagnetic metals that we tested were about right where the measured ones are large, but 1 to 2 μB too high where those are about 2 μB or less. Plain r²SCAN also gives moments, small or large, to many metals that have no magnetic order."], "caution": "Some of these results are doubtful; see the notes after them.", "values": {"magnetic_order": "antiferromagnetic", "kind_of_order_is_decided_in_this_method": true, "net_moment_μB_per_formula_unit": 0.0, "site_moments_μB": {"Ti3": [0.08, -0.08], "V": [1.5, -1.5]}, "with_spin_orbit": {"sizes_of_spin_moments_μB": {"V": 1.49}}, "without_it_on_the_same_k_points": {"sizes_of_spin_moments_μB": {"V": 1.48}}, "list_of_orders_from_another_structure_or_filling": [{"order": "the ground state's order (spins opposed in half of the V–V pairs at 3.13 Å and none at 15.20 Å)", "energy_meV_per_magnetic_atom": -26}, {"order": "spins opposed in half of the V–V pairs at 3.13 Å and all at 15.20 Å", "energy_meV_per_magnetic_atom": -26}, {"order": "spins opposed in half of the V–V pairs at 3.13 Å and half at 15.20 Å", "energy_meV_per_magnetic_atom": -22}, {"order": "spins opposed in all of the V–V pairs at 3.13 Å and all at 15.20 Å", "energy_meV_per_magnetic_atom": -2.9}, {"order": "parallel spins", "energy_meV_per_magnetic_atom": 0}]}, "structure": {"cell": {"a": 4.422, "b": 15.005, "c": 4.525}, "sites": [["Ti", "2e", 0.25, 0, 0.2283], ["Ti", "4k", 0.25, 0.1971, 0.2332], ["Ti", "4k", 0.25, 0.3986, 0.2458], ["V", "2f", 0.25, 0.5, 0.7421], ["Ir", "4k", 0.25, 0.0981, 0.714], ["Ir", "4k", 0.25, 0.2957, 0.7303]], "relaxed_in": "r²SCAN", "starting_structure": "a calculated one from the Alexandria database"}, "ground_state": {"method": "r²SCAN", "program": "dft", "energy_above_hull_meV_per_atom": 94}, "notes_on_the_results": {"notes": ["By their coarse meshes of k-points, the list's energies can be several meV off.", "The runs in the list of orders had another structure, spin state or filling of the orbitals than the ground state, so their energies don't measure the coupling of its spins.", "The crystal's relaxation began in space group P4/mmm with 10 atoms in the primitive cell, and didn't keep that symmetry.", "Spins are parallel out to 3.11 Å, and opposed in all of the V–V pairs at 3.22 Å and in none at 4.42 Å. The spins form (001) layers 2.3 Å apart, two up and two down. In the usual tetragonal axes of the undistorted crystal, they are (110) layers.", "This is the lowest state found from ten collinear starts. The list's distances and energies, per V, are from rougher runs with fewer k-points, on the structure to which parallel spins first relaxed. With the two compared states relaxed and with the full k-points, this state lies 75 meV per V below parallel spins. The list leaves out further states, from +0.7 up.", "This order ends lower than in the list, after a relaxation that strains the crystal by up to 2.1% and shifts atoms by up to 0.16 Å.", "Parallel spins gain 51 meV per V by a distortion that changes the crystal's symmetry, to which an opposed order led, and the comparison allows for that."]}}